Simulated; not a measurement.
{"formula": "Y3NbO7", "space_group": "C222_1", "property": "Seebeck coefficient against doping and temperature", "of": {"carriers": "electrons"}, "method": {"name": "Boltzmann equation at a constant relaxation time, on r²SCAN's bands with spin–orbit coupling", "program": "The DFT code and BoltzTraP2 26.3.1", "known_error": "In our only tests with gaps over 1 eV in r²SCAN, on three oxides and TiCoSb, whose gaps reach 2.2 eV, it fell short of all 14 measured coefficients, typically by a third."}, "notes": ["BoltzTraP2 interpolated the bands from 140 k-points that symmetry leaves distinct, and misses further points near the edges by about 1 meV.", "Each mass is that of one parabolic band with as many electrons and the same conductivity or Seebeck coefficient.", "The values without an axis are for grains of all orientations side by side.", "While one sign of carrier conducts, the coefficient depends on how the relaxation time changes with energy, and not on its length. The second set of values has scattering in proportion to the density of states, which in doped crystals missed measurements by more, nearly always falling short, and sometimes had the wrong sign.", "The highest power factor is sought among the dopings of 10¹⁷ to 10²¹ per cm³ that give the coefficient the carriers' own sign, and leave the Fermi level within 0.5 eV of the gap.", "Doping only moves the Fermi level in the static crystal's bands, which is crude at 10²¹ per cm³. Phonon drag and polarons are left out, and whether the crystal can be so doped or so heated isn't calculated.", "The remaining notes are on the crystal's structure and ground state.", "In a wide-gap oxide of Ti, V, Nb, Ta, Mo or W, the gap in r²SCAN is typically 0 to 15% below the measured edge of absorption, by our tests."], "structure": {"cell": {"a": 7.514, "b": 10.486, "c": 7.428}, "sites": [["Y", "4a", 0.0353, 0, 0], ["Y", "8c", 0.2322, 0.2681, 0.759], ["Nb", "4a", 0.5024, 0, 0], ["O", "4b", 0, 0.1289, 0.25], ["O", "4b", 0, 0.5691, 0.25], ["O", "4b", 0, 0.8604, 0.25], ["O", "8c", 0.1787, 0.372, 0.0447], ["O", "8c", 0.2057, 0.3769, 0.4767]], "relaxed_in": "r²SCAN", "starting_structure": "a calculated one from the Alexandria database"}, "values": {"net_doping_per_cm3": [1e+18, 1e+19, 1e+20, 1e+21], "seebeck_coefficient_microvolt_per_K": {"300 K": [-581, -386, -208, -76], "600 K": [-698, -500, -306, -132], "900 K": [-750, -552, -355, -167]}, "seebeck_coefficient_with_scattering_by_density_of_states_microvolt_per_K": {"300 K": [-486, -291, -117, -41], "600 K": [-608, -410, -220, -74], "900 K": [-675, -477, -282, -107]}, "seebeck_coefficient_by_axis_microvolt_per_K": {"a": {"300 K": [-552, -356, -179, -56], "600 K": [-661, -464, -270, -99], "900 K": [-713, -514, -318, -130]}, "b": {"300 K": [-571, -376, -199, -66], "600 K": [-680, -482, -288, -110], "900 K": [-725, -527, -330, -137]}, "c": {"300 K": [-591, -395, -217, -81], "600 K": [-708, -510, -316, -141], "900 K": [-761, -563, -366, -178]}}, "conductivity_over_relaxation_time_1e18_per_ohm_m_s": {"300 K": [0.018, 0.18, 1.7, 13], "600 K": [0.014, 0.14, 1.4, 12], "900 K": [0.011, 0.11, 1.1, 9.8]}, "conductivity_over_relaxation_time_by_axis_1e18_per_ohm_m_s": {"a": {"300 K": [0.0074, 0.073, 0.63, 3.5], "600 K": [0.0045, 0.044, 0.42, 2.9], "900 K": [0.003, 0.03, 0.29, 2.2]}, "b": {"300 K": [0.012, 0.12, 1.1, 7.6], "600 K": [0.0083, 0.083, 0.8, 6.2], "900 K": [0.0061, 0.061, 0.59, 4.8]}, "c": {"300 K": [0.034, 0.34, 3.3, 28], "600 K": [0.029, 0.29, 2.9, 26], "900 K": [0.025, 0.25, 2.5, 22]}}, "fermi_level_above_the_conduction_band_bottom_eV": {"300 K": [-0.1, -0.04, 0.03, 0.14], "600 K": [-0.28, -0.16, -0.04, 0.12], "900 K": [-0.49, -0.31, -0.13, 0.08]}, "conductivity_mass_in_electron_masses": {"300 K": [1.6, 1.6, 1.7, 2.1], "600 K": [2.0, 2.0, 2.1, 2.4], "900 K": [2.5, 2.5, 2.5, 2.9]}, "seebeck_mass_in_electron_masses": {"300 K": [2.0, 2.0, 2.2, 2.6], "600 K": [2.4, 2.4, 2.5, 2.6], "900 K": [2.4, 2.4, 2.4, 2.4]}, "highest_power_factor_over_relaxation_time_1e10_W_per_m_K2_s": {"300 K": 9.5, "600 K": 21, "900 K": 28}, "doping_at_that_power_factor_per_cm3": {"300 K": 4e+20, "600 K": 7e+20, "900 K": 9e+20}, "seebeck_coefficient_at_that_power_factor_microvolt_per_K": {"300 K": -124, "600 K": -159, "900 K": -176}, "gap_of_these_bands_eV": 3.35}, "ground_state": {"method": "r²SCAN", "program": "dft", "energy_above_hull_meV_per_atom": 7, "magnetic_order": "none"}, "notes_on_the_results": {"notes": ["The bands have a gap of 3.35 eV, against a gap of 3.35 eV without spin–orbit coupling.", "Within 0.3 eV of their bottom, the conduction bands have minima at Γ (one valley) and at Γ (one valley, 0.18 eV higher)."]}, "run_times": {"this_property": ["r²SCAN+SOC single point with band energies, 3 runs (22 atoms, 36 k-points): from 29 s (bands at 23 k-points) to 69 s (bands at 125 k-points) on 16 vCPUs, summing to 2.3 min.", "BoltzTraP2, band interpolation and Boltzmann transport (22 atoms, 40 bands, 140 irreducible k-points): 10 s on 4 vCPUs (AMD EPYC).", "BoltzTraP2, band interpolation and search for valleys (22 atoms, 40 bands, 140 irreducible k-points): 3 s on 4 vCPUs (AMD EPYC).", "Together these used 38 vCPU-minutes."]}}